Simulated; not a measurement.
{"formula": "Nd2Ni12P7", "space_group": "P-6", "property": "Bader charges", "method": {"name": "r²SCAN, with Bader's analysis of the density", "program": "our DFT code", "known_error": "In our tests on ten compounds of lanthanides with 4f in the core, our DFT code's charge on the lanthanide was 0.03 to 0.08 e higher than VASP's, and no other element's differed by more."}, "notes": ["Sites are numbered by element in the order of the structure's list, and are given only where an element's atoms differ by 0.05 e or more.", "A Bader charge is not an oxidation state: in a salt it's usually smaller, and in an alloy it also counts how the atoms share the space.", "Our own script averages the atoms' charges, and gives any maximum of the density on a bond between two like atoms of a non-metal or metalloid to those atoms.", "Electrons between the atoms, as in an electride, count as an atom's unless the density has a maximum there.", "The remaining notes are on the crystal's structure and ground state.", "Nd is calculated as trivalent, with its 4f electrons held in the core, so their moment and levels are left out. Its PAW file is pslibrary's, regenerated with an added f projector that was set by agreement with VASP."], "values": {"mean_charges_e": {"Nd": 1.55, "Ni": 0.11, "P": -0.63}, "charges_of_unlike_sites_e": {"Ni1": 0.03, "Ni2": 0.08, "Ni3": 0.03, "Ni4": 0.31, "P1": -0.35, "P2": -0.66, "P3": -0.7}, "mean_basin_volumes_Å3": {"Nd": 16.7, "Ni": 10.7, "P": 14.6}}, "structure": {"cell": {"a": 9.035, "c": 3.732}, "sites": [["Nd", "1a", 0, 0, 0], ["Nd", "1d", "1/3", "2/3", 0.5], ["Ni", "3j", 0.097, 0.3933, 0], ["Ni", "3j", 0.3952, 0.2104, 0], ["Ni", "3k", 0.0453, 0.7601, 0.5], ["Ni", "3k", 0.5508, 0.1251, 0.5], ["P", "1e", "2/3", "1/3", 0], ["P", "3j", 0.0702, 0.6317, 0], ["P", "3k", 0.2689, 0.0371, 0.5]], "relaxed_in": "r²SCAN", "starting_structure": "a calculated one from the Materials Project"}, "ground_state": {"method": "r²SCAN", "program": "our DFT code", "energy_above_hull_meV_per_atom": 24, "magnetic_order_without_4f_moments": "none"}, "run_times": {"this_property": ["Our DFT code, r²SCAN single point with Bader charges (21 atoms, 468 k-points): 60 s on 16 vCPUs (AMD EPYC)."]}}